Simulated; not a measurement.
{"formula": "BaMg2MnTe4", "space_group": "Cmcm", "property": "effective masses", "method": {"name": "r²SCAN+rVV10 without spin–orbit coupling or phonons, as the bare bands' conductivity masses, averaged over each edge's carriers at 300 K", "program": "The DFT code and BoltzTraP2 26.3.1", "known_error": "We have no test on magnets, whose masses depend strongly on the functional."}, "notes": ["A carrier's mass is the harmonic mean over directions.", "The distance to the next band is the least at one k-point, among the states within 0.1 eV of the edge.", "The masses are averaged over magnetic domains.", "Spin–orbit coupling on its heavy atoms can change the masses markedly.", "The moments are held in their order, which a real crystal may have lost at 300 K. Another order, even of nearly the same energy, can halve or double a heavy mass.", "The remaining notes are on the crystal's structure and ground state.", "Without a U, the gap in r²SCAN+rVV10 of a compound with moments on an open d shell can be several times too narrow.", "With spin–orbit coupling a gap in r²SCAN+rVV10 is usually too narrow, so it needn't be nearer the real one than the gap without.", "r²SCAN+rVV10 can choose the wrong magnetic order, or give one to a crystal that really has none."], "caution": "Some of these results are doubtful; see the notes after them.", "values": {"electron_mass_mₑ": 0.94, "electron_masses_by_direction_mₑ": {"along a": 0.5, "along c": 1.3, "along b": 2.2}, "electron_density_of_states_mass_mₑ": 1.5, "effective_density_of_conduction_states_at_300_K_per_cm3": 4.4e+19, "distance_to_the_next_conduction_band_of_its_spin_eV": 0.0, "hole_mass_mₑ": 0.93, "hole_masses_by_direction_mₑ": {"along c": 0.41, "along a": 2.0, "along b": 3.3}, "hole_density_of_states_mass_mₑ": 1.2, "effective_density_of_valence_states_at_300_K_per_cm3": 3.4e+19, "distance_to_the_next_valence_band_of_its_spin_eV": 0.1}, "structure": {"cell": {"a": 4.391, "b": 14.716, "c": 15.011}, "sites": [["Ba", "4c", 0, 0.1247, 0.25], ["Mg", "8f", 0, 0.3755, 0.055], ["Mn", "4c", 0, 0.8434, 0.25], ["Te", "4a", 0, 0, 0], ["Te", "4c", 0, 0.446, 0.25], ["Te", "8f", 0, 0.262, 0.6071]], "relaxed_in": "r²SCAN+rVV10", "starting_structure": "a calculated one from the Alexandria database"}, "ground_state": {"method": "r²SCAN+rVV10", "program": "dft", "energy_above_hull_meV_per_atom": 84, "magnetic_order": "antiferromagnetic"}, "notes_on_the_results": {"notes": ["HSE06 puts a band edge in another valley, so the masses may differ from these.", "The magnetic cell is twice as large as the crystal's primitive cell. That folds the bands, so the next band can be the same one, brought from another wavevector.", "The remaining notes are on the crystal's structure and ground state.", "The ground state's band edges weren't searched for again with spin–orbit coupling, so its gap with that may be too wide."]}, "run_times": {"this_property": ["r²SCAN+rVV10 single point with band energies, 6 runs (32 atoms, 48 k-points, spin-polarised): from 58 s (bands at 24 k-points) to 5.3 min (bands at 216 k-points) on 16 vCPUs (AMD EPYC), summing to 22 min.", "BoltzTraP2, band interpolation and Boltzmann transport (32 atoms, 20 bands, 631 irreducible k-points): 15 s on 4 vCPUs (Intel Xeon).", "Together these used 5.8 vCPU-hours."]}}